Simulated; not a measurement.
{"formula": "ZnAlON", "space_group": "Pmc2_1", "property": "point defect", "of": {"defect": "O on N's site"}, "method": {"name": "HSE06 supercell at one k-point, with the atoms held where r²SCAN left them after a search in PBEsol, and corrected for its size", "program": "VASP 6.6.1, with our DFT code for the band gap and the permittivities, and pydefect 0.10.1 for the correction"}, "notes": ["Charges from +1 to −1 were calculated, in a supercell of 64 atoms whose images lie 9.8 Å apart. There, at one mean-value k-point, away from Γ, VASP relaxed eleven defect structures with PBEsol, and then, with r²SCAN, the best at each charge that the defect held. A relaxation stops, often at its first step in the second functional, once it is predicted to gain under 4 meV more in the first or 8 meV in the second, and that gain is counted. One that runs out of steps may have up to 50 meV left. The size correction (after Kumagai and Oba) uses a static permittivity of 8.4 to 10.0 by axis.", "Only the nearest neighbours are listed, so longer bonds may be left out.", "The remaining notes are on the crystal's structure and ground state.", "The gap of an oxide of Zn, Cd, In or tetravalent Sn in r²SCAN is often half the real one."], "caution": "Some of these results are doubtful; see the notes after them.", "values": {"host_band_gap_eV": 3.44, "stable_charges": [1, 0], "transition_levels": [{"charges": "+1/0", "above_valence_band_eV": 3.4, "below_conduction_band_eV": 0.05, "kind": "shallow donor"}]}, "structure": {"cell": {"a": 3.146, "b": 5.514, "c": 5.084}, "sites": [["Zn", "2a", 0, 0.1504, 0], ["Al", "2b", 0.5, 0.3352, 0.4872], ["O", "2b", 0.5, 0.3609, 0.8456], ["N", "2a", 0, 0.1899, 0.3849]], "relaxed_in": "r²SCAN", "starting_structure": "a calculated one from the Open Quantum Materials Database"}, "ground_state": {"method": "r²SCAN", "program": "our DFT code", "energy_above_hull_meV_per_atom": 0, "magnetic_order": "none"}, "notes_on_the_results": {"notes": ["VASP then ran HSE06 on two of the defect's structures and on the perfect cell, with the atoms held. Those are the states that were stable in r²SCAN or might become so, and the hybrid hasn't tested any other charge. The valence-band top is the perfect cell's highest level, moved by r²SCAN's step from its k-point to the true top, and the gap of 3.4 eV is HSE06's by our DFT code.", "As the Fermi level rises through the gap, the defect's charge goes from +1 to 0. (+1/0) is shallow: no deeper state of its electron was found, and a hydrogen-like model with a calculated band mass of 0.28 free-electron masses binds it by roughly 0.047 eV. No negative state was found to be stable in the gap.", "Counting from the valence-band top, the study from r²SCAN's energies, in the same gap, has (+1/0) shallow, about 0.047 eV from the conduction-band bottom by a hydrogen-like model.", "At a charge of +1, it has 2 Al at 1.84 Å and 2 Zn at 2.13 Å, where N had 2 Al at 1.84 Å and 2 Zn at 1.97 Å.", "In HSE06 some of the charge is in a band at a charge of 0, so that state is left out.", "At a charge of −1 the extra electrons spread widely from each of the search's usual starting structures that settled in PBEsol, whose conduction band lies too low. So four distorted starting structures were relaxed again at a k-point where that band lies 0.81 eV higher. The lowest structure that kept those electrons localised was relaxed in r²SCAN at the usual k-point, and kept them there too.", "These further numbers aren't settled. A state at a charge of 0 isn't counted, since some of the charge is in a band. If it is counted, then by HSE06's own states, at +1 and 0, (+1/0) lies 0.39 eV inside the conduction band. The energy of so spread an electron depends on the cell. At its one k-point, the perfect crystal's lowest empty level lies 1.00 eV above the conduction-band bottom, and the electron gains up to 0.19 eV by exchange with itself.", "A shallow level's depth isn't the hybrid's own, since the model takes its mass and permittivity from the study in r²SCAN. HSE06 often makes so wide a gap too narrow, by a few tenths of an eV or, in the widest, by over 2 eV, so levels may lie further from one edge or both than is given, and one just inside the true gap may be missed."], "on_the_method": {"known_error": "This sort of defect wasn't checked systematically, but donors' levels deeper than 0.1 eV were 0.3 eV from measured ones on average, and anion vacancies' 0.5 eV."}}, "run_times": {"this_property": ["Our DFT code, r²SCAN single point (8 atoms, 108 k-points): 6 s on 4 vCPUs (AMD EPYC).", "Our DFT code, HSE06 single point with band energies (8 atoms, 108 k-points, bands at 4 k-points): 34 s on 16 vCPUs (AMD EPYC).", "Our DFT code, r²SCAN single point with band energies (8 atoms, 250 k-points, bands at 4 k-points): 9 s on 4 vCPUs (AMD EPYC).", "Our DFT code, r²SCAN DFPT Γ-point phonons, permittivity and Born charges with their ground state (8 atoms, 168 k-points, further k-points of its own for the field's response): 18 s on 16 vCPUs (AMD EPYC).", "pydefect, finite-size charge corrections, 12 runs: 2 to 3 s each on 4 vCPUs (AMD EPYC), summing to 28 s.", "Its runs, timed or not, include those on the perfect crystal, and the semilocal search for the defect's structures."]}}